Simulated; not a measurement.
{"formula": "LiTlAl2Br8", "space_group": "P-3", "property": "electric field gradients and quadrupole couplings", "method": {"name": "r²SCAN+rVV10", "program": "dft", "known_error": "In our tests on 74 crystals, 83 quadrupole couplings of various elements lay typically 10% from the measured ones, and within 25% four times in five, though small ones can be far off."}, "notes": ["The gradients are for atoms at rest. Vzz is the tensor's principal value of largest size. A coupling is the size of eQVzz/h, for the isotope's tabulated quadrupole moment Q (Stone, IAEA, INDC(NDS)-0833, 2021). A site's number counts its element's sites in the structure's order.", "Spin–orbit coupling is left out, which can move the gradients at and beside Tl. In our tests it moved some heavy elements' by next to nothing, and Bi's in Bi₂Se₃ by over half.", "We haven't compared a gradient at Tl with measurement, so the known error doesn't cover it.", "The remaining notes are on the crystal's structure and ground state.", "Without spin–orbit coupling, the gap in r²SCAN+rVV10 of a halide of Tl or Pb is typically about 10% too narrow.", "With spin–orbit coupling a gap in r²SCAN+rVV10 is usually too narrow, so it needn't be nearer the real one than the gap without."], "values": {"sites": {"Li": {"Vzz_1e21_V_per_m2": 0.0}, "Tl": {"Vzz_1e21_V_per_m2": -0.74, "asymmetry": 0.0}, "Al": {"Vzz_1e21_V_per_m2": -0.11, "asymmetry": 0.0, "isotope": "27Al", "quadrupole_coupling_size_MHz": 0.389, "highest_NQR_line_MHz": 0.117}, "Br1": {"Vzz_1e21_V_per_m2": 24.7, "asymmetry": 0.0, "Vzz_axis": "along c (towards a neighbouring Al)", "isotope": "79Br", "quadrupole_coupling_size_MHz": 184, "highest_NQR_line_MHz": 92.0}, "Br2": {"Vzz_1e21_V_per_m2": 26.8, "asymmetry": 0.04, "Vzz_axis": "towards a neighbouring Al", "isotope": "79Br", "quadrupole_coupling_size_MHz": 200, "highest_NQR_line_MHz": 100}}}, "structure": {"cell": {"a": 6.579, "c": 9.374}, "sites": [["Li", "1a", 0, 0, 0], ["Tl", "1b", 0, 0, 0.5], ["Al", "2d", "1/3", "2/3", 0.2496], ["Br", "2d", "1/3", "2/3", 0.4952], ["Br", "6g", 0.0007, 0.3291, 0.1752]], "relaxed_in": "r²SCAN+rVV10", "starting_structure": "a calculated one from the Alexandria database"}, "ground_state": {"method": "r²SCAN+rVV10", "program": "dft", "energy_above_hull_meV_per_atom": 5, "magnetic_order": "none"}, "notes_on_the_results": {"notes": ["By Löwdin's projections, Br1's p orbital along the axis of Vzz holds 1.63 electrons, and the two across it 1.87 each on average; Br2's p orbital along the axis of Vzz holds 1.64 electrons, and the two across it 1.89 each on average. These counts move charge from anions to cations, so they compare only between sites with like neighbours, and to about 0.03 electron. In our tests such counts followed large changes of a gradient, but not always those of about 10%.", "At Li, Vzz is under 0.005 in size, and is counted as zero."]}, "run_times": {"this_property": ["r²SCAN+rVV10 single point with electric field gradients (12 atoms, 150 k-points): 8 s on 16 vCPUs (Intel Xeon).", "r²SCAN+rVV10 single point (12 atoms, 150 k-points): 12 s on 16 vCPUs (Intel Xeon).", "Together these used 5.3 vCPU-minutes."]}}